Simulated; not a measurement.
{"formula": "Ba3AgNbS6", "space_group": "R-3c", "property": "spin–orbit splittings at the band edges", "method": {"name": "r²SCAN with spin–orbit coupling", "program": "dft", "known_error": "In our tests on 11 semiconductors with no atom heavier than tellurium, r²SCAN's split-off energies were typically 5% under the measured ones (in Carrier and Wei, arXiv:cond-mat/0403409), while its gaps are usually too narrow, and its spin splittings have had only one test against measurement (Sakano et al., arXiv:1205.3005)."}, "notes": ["The bands, and so the gap, were made self-consistent with spin–orbit coupling, with no atom moved.", "The crystal has an inversion, which with time reversal keeps every level twofold, so no band's spins are split.", "Coordinates of k are in the reciprocal axes of the conventional cell.", "The remaining notes are on the crystal's structure and ground state.", "r²SCAN+rVV10 puts Cu's and Ag's filled d levels too high, so such a compound's gap is typically 0.6 to 1.1 eV too narrow, and can close."], "values": {"r²SCAN_gap_without_the_coupling_eV": 0.93, "r²SCAN_gap_with_the_coupling_eV": 0.89, "valence_top_at": "near k = (0.02, 0, 0.96)", "conduction_bottom_at": "Γ", "valence_spin_splitting_meV": 0, "valence_spin_splitting_coefficient_α_eV_Å": 0, "conduction_spin_splitting_meV": 0, "conduction_spin_splitting_coefficient_α_eV_Å": 0}, "structure": {"cell": {"a": 11.91, "c": 13.754}, "sites": [["Ag", "6a", 0, 0, 0.25], ["Ba", "18e", 0.3728, 0, 0.25], ["Nb", "6b", 0, 0, 0], ["S", "36f", 0.025, 0.179, 0.3937]], "relaxed_in": "r²SCAN+rVV10", "starting_structure": "a guess, made by putting other elements into another crystal's structure, and relaxing or resizing it with learned potentials"}, "ground_state": {"method": "r²SCAN+rVV10", "program": "dft", "energy_above_hull_meV_per_atom": 0, "magnetic_order": "none"}, "notes_on_the_results": {"notes": ["Without the coupling, neither edge is a threefold level that lies clear of the other bands, so no split-off energy is given."]}, "run_times": {"this_property": ["r²SCAN single point (22 atoms, 3×3×3 k-mesh): 14 s on 4 vCPUs (AMD EPYC).", "r²SCAN single point (22 atoms, 108 k-points): 12 s on 16 vCPUs (AMD EPYC).", "r²SCAN single point with band energies, 2 runs (22 atoms, 54 k-points): 13 s (bands at 21 k-points) and 16 s (bands at 35 k-points) on 16 vCPUs (AMD EPYC).", "r²SCAN+SOC single point with band energies (22 atoms, 32 k-points, with a search for the band edges over many further k-points): 23 s on 16 vCPUs (AMD EPYC).", "Together these used 18 vCPU-minutes."]}}